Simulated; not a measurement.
{"formula": "CaZrB4", "space_group": "P6/mmm", "property": "relaxed structure and formation energy", "method": {"name": "r²SCAN", "program": "dft", "known_error": "On alloys and other crystals with few anions or none in our tests, it missed measured formation enthalpies by 0.05 eV per atom and volumes by 1.5% on average. Its competing phases and elements may have used any of our builds. Put on one zero, their energies agreed within 0.13 meV per atom in nine of ten, but about one magnetic run in fifty ended in another state."}, "notes": ["A learned potential took the relaxation's first steps, and DFT finished it. No distortion of lower symmetry was looked for, except any that an order of spins or orbitals brings, so the crystal may be unstable against one.", "The hull is built from a list of measured and predicted phases of these elements, in the same method. Most of those were relaxed by a learned potential and then loosely by DFT, which in a few left the potential's cell as it was.", "In our tests the cohesive energies of 22 transition metals missed by 0.4 eV per atom on average, and a compound carries its elements' errors in proportion.", "The states at the Fermi level are averaged over about 0.1 eV.", "Our list of phases has no other structure of this formula, so none was compared."], "structure": {"cell": {"a": 3.2, "c": 7.59}, "sites": [["Ca", "1a", 0, 0, 0], ["Zr", "1b", 0, 0, 0.5], ["B", "4h", "1/3", "2/3", 0.2711]], "relaxed_in": "r²SCAN", "before_relaxation": {"source": "a calculated one from the Open Quantum Materials Database", "space_group": "P6/mmm", "cell": {"a": 3.201, "c": 7.586}, "sites": [["Ca", "1a", 0, 0, 0], ["Zr", "1b", 0, 0, 0.5], ["B", "4h", "1/3", "2/3", 0.2697]]}}, "values": {"formation_energy_eV_per_atom": -0.642, "energy_above_hull_meV_per_atom": 83, "cohesive_energy_eV_per_atom": 6.07, "band_gap_eV": 0.0, "states_at_fermi_level_per_eV_per_atom": 0.28, "unenhanced_sommerfeld_coefficient_mJ_per_K2_per_mol_of_atoms": 0.65, "density_g_per_cm3": 4.31, "volume_Å3_per_atom": 11.22, "magnetic_order": "none", "dimensions_of_bonding": 3, "is_polar": false, "nearest_neighbours_Å": {"B–B": 1.85, "Zr–B": 2.54, "Ca–B": 2.77}, "neighbours": {"Ca": "12 B at 2.77 Å and 6 Ca at 3.20 Å", "Zr": "12 B at 2.54 Å and 6 Zr at 3.20 Å", "B": "3 B at 1.85 Å, 3 Zr at 2.54 Å and 3 Ca at 2.77 Å"}, "shortest_distances_of_other_pairs_Å": {"Ca–Zr": 3.8}, "lowest_mixture_of_other_formulas": [{"formula": "ZrB2", "space_group": "P6/mmm", "share_of_atoms": 0.5, "formation_energy_eV_per_atom": -1.063, "structure_is_from": "the Materials Project"}, {"formula": "CaB4", "space_group": "P4/mbm", "share_of_atoms": 0.417, "formation_energy_eV_per_atom": -0.466, "structure_is_from": "the Materials Project"}, {"formula": "Ca", "share_of_atoms": 0.083}], "energy_above_that_mixture_meV_per_atom": 83}, "notes_on_the_results": {"notes": ["The formation energy is relative to fcc Ca, ω-Zr (lower in r²SCAN than its usual form) and α-rhombohedral B.", "No lower state came from starting with parallel or opposed spins.", "Its electrons could fill whole bands, but these overlap the next by at least 1.98 eV."]}, "run_times": {"relaxation_and_ground_state": ["The learned potential PET-MAD, first guess at the structure, which DFT may not use (6 atoms): 10 s on 4 vCPUs (Intel Xeon).", "r²SCAN single point, 9 runs: from 4 s (6 atoms, 605 k-points, light settings) to 15 s (12 atoms, 363 k-points, spin-polarised, light settings) on 4 vCPUs (Intel Xeon), summing to 61 s.", "r²SCAN single point, 2 runs (12 atoms, spin-polarised, light settings): 8 s (360 k-points) and 9 s (432 k-points) on 16 vCPUs (Intel Xeon).", "r²SCAN relaxation (6 atoms, 720 k-points, 5 steps): 9 s on 4 vCPUs (Intel Xeon).", "r²SCAN relaxation (6 atoms, 1,792 k-points, 4 steps): 4 s on 16 vCPUs (AMD EPYC).", "r²SCAN single point with band energies (6 atoms, 864 k-points, bands at 238 k-points): 11 s on 4 vCPUs (Intel Xeon).", "Together these used 12 vCPU-minutes."]}}